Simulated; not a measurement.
{"formula": "MnFeRu4Ga2", "space_group": "P4/mmm", "property": "magnetic moments under pressure", "method": {"name": "r²SCAN, from cells of slightly less and more volume with the shape and atoms relaxed, at 0 K", "program": "dft", "known_error": "In our tests of r²SCAN on three strongly magnetic metals, the net moment's fall with pressure was within 12% of the measured one in two of them, but three times too small in YFe₂, and in 29 crystals whose d ln m/d ln V was 1 or more, another meta-GGA found no magnetic order in half, and typically differed by a factor of two in the rest."}, "notes": ["The remaining notes are on the crystal's structure and ground state.", "r²SCAN puts the magnetic metals Cr, Fe and Co too low in energy beside many of their compounds, so one that has been made can seem unstable, most of all where that element is among its competing phases.", "r²SCAN can give a metal moments that are too large, or that the real one lacks, and can choose the wrong order."], "values": {"log_moment_slope_with_log_volume": 1.0, "hydrostatic_bulk_modulus_GPa": 230}, "structure": {"cell": {"a": 4.213, "c": 5.953}, "sites": [["Mn", "1a", 0, 0, 0], ["Fe", "1d", 0.5, 0.5, 0.5], ["Ru", "4i", 0, 0.5, 0.2503], ["Ga", "1b", 0, 0, 0.5], ["Ga", "1c", 0.5, 0.5, 0]], "relaxed_in": "r²SCAN", "starting_structure": "a calculated one from the Open Quantum Materials Database"}, "ground_state": {"method": "r²SCAN", "program": "dft", "energy_above_hull_meV_per_atom": 1, "magnetic_order": "antiferromagnetic"}, "notes_on_the_results": {"notes": ["With 2% less and more volume (steps of 0.02 in ln V), and the shape and atoms relaxed, in the same magnetic order, the pressure changes by +4.83 and −4.37 GPa, which is a bulk modulus of 230 GPa. Each 1% of volume changes a by 0.33% and c by 0.34%.", "The integral of the spin density's size, which is 0.95 μB per atom, changes by −1.99% when squeezed and by +2.03% when stretched, so d ln m/d ln V is 1.00."]}, "run_times": {"this_property": ["r²SCAN relaxation in a fixed cell, 7 runs (16 atoms, 420 k-points, spin-polarised): from 42 s (2 steps) to 57 s (3 steps) on 16 vCPUs (AMD EPYC), summing to 5.9 min."]}}